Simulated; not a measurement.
{"formula": "AgMn2InSe4", "space_group": "I-42m", "property": "phonon spectrum", "method": {"name": "harmonic phonons by finite displacements in r²SCAN+rVV10", "program": "The DFT code for the forces and phonopy 4.13 for the interpolation, with our own scripts for the force constants and sums", "known_error": "In our tests of r²SCAN on magnetic insulators, mostly with a U, the highest optical frequency at Γ, without any longitudinal shift, was typically 1% from the measured one and at worst 35% (17 crystals), and the entropy, which lacks the spins' part, up to 22% too low (4)."}, "notes": ["The force constants are from frozen waves at 4 distinct wavevectors, on a superlattice that is at least 11 Å across.", "The LO–TO splitting is from Born charges and ε∞ found by perturbation theory with PBEsol+U, on the crystal as relaxed in PBEsol+U, with a U of 3.9 eV on Mn, so the longitudinal modes and the highest frequency are less sure than the rest.", "The optical frequencies at Γ are without the shift of the longitudinal modes.", "The sums over the modes are given whether or not the crystal survives to each temperature, and leave out anharmonicity, thermal expansion and the spins' part.", "An instability between the calculated wavevectors could be missed, as could a weak one to a uniform strain.", "The Debye temperature is that of a Debye spectrum with the same mean frequency, and can lie far from the usual one, which rests on the sound waves.", "The dispersion's lines are in the reciprocal axes of the conventional cell, and run from Γ up to the wave that doubles the primitive cell. A point with * is interpolated, which is least sure for the lowest branches, and can make a real mode imaginary. At ζ = 0 the longitudinal modes have their shift for that direction.", "Wavevectors q are in the reciprocal axes of the conventional cell.", "The remaining notes are on the crystal's structure and ground state.", "Without a U, the gap in r²SCAN+rVV10 of a compound with moments on an open d shell can be several times too narrow.", "r²SCAN+rVV10 can choose the wrong magnetic order, or give one to a crystal that really has none."], "values": {"has_imaginary_modes": false, "highest_frequency_cm-1": 245, "optical_frequencies_at_gamma_cm-1": [36, 36, 48, 70, 70, 74, 137, 137, 142, 157, 170, 184, 197, 197, 201, 216, 216, 217, 220, 225, 225], "highest_longitudinal_frequency_at_gamma_cm-1": 245, "frequencies_at_zone_boundary_cm-1": {"q = (1/2, 1/2, 0)": [28, 32, 35, 38, 42, 50, 57, 68, 114, 123, 126, 135, 155, 167, 177, 208, 208, 211, 213, 216, 222, 223, 225, 226], "q = (0, 0, 1)": [31, 31, 39, 48, 48, 51, 51, 63, 85, 110, 139, 139, 160, 176, 177, 203, 203, 215, 215, 215, 226, 226, 226, 230], "q = (1/2, 0, 1/2)": [33, 33, 41, 48, 52, 56, 72, 72, 104, 106, 132, 133, 157, 161, 175, 202, 204, 211, 214, 214, 222, 223, 234, 235]}, "dispersion_cm-1": {"(ζ, 0, 0)": {"ζ = 0": [0, 0, 0, 36, 36, 48, 70, 70, 74, 137, 139, 142, 157, 170, 184, 197, 201, 203, 216, 217, 217, 220, 225, 245], "ζ = 1/4*": [22, 24, 39, 39, 48, 51, 65, 70, 76, 130, 134, 142, 157, 165, 179, 199, 205, 205, 215, 216, 217, 225, 226, 243], "ζ = 1/2*": [32, 39, 40, 43, 54, 56, 68, 73, 98, 116, 124, 138, 157, 160, 176, 199, 208, 212, 214, 214, 222, 223, 230, 237], "ζ = 3/4*": [33, 36, 40, 48, 50, 53, 61, 65, 96, 113, 131, 138, 160, 164, 176, 202, 209, 212, 218, 218, 221, 226, 227, 230], "ζ = 1": [31, 31, 39, 48, 48, 51, 51, 63, 85, 110, 139, 139, 160, 176, 177, 203, 203, 215, 215, 215, 226, 226, 226, 230]}, "(ζ, ζ, 0)": {"ζ = 0": [0, 0, 0, 36, 36, 48, 70, 70, 74, 137, 139, 142, 157, 170, 184, 197, 201, 203, 216, 217, 217, 220, 225, 245], "ζ = 1/8*": [14, 20, 33, 37, 42, 49, 66, 70, 76, 134, 135, 143, 157, 167, 181, 200, 201, 207, 213, 216, 218, 223, 225, 243], "ζ = 1/4*": [25, 35, 36, 38, 51, 59, 63, 72, 77, 126, 131, 142, 157, 165, 178, 201, 206, 211, 211, 215, 218, 225, 227, 238], "ζ = 3/8*": [31, 33, 34, 38, 52, 55, 56, 67, 100, 123, 130, 137, 156, 166, 177, 205, 208, 212, 212, 215, 219, 225, 227, 230], "ζ = 1/2": [28, 32, 35, 38, 42, 50, 57, 68, 114, 123, 126, 135, 155, 167, 177, 208, 208, 211, 213, 216, 222, 223, 225, 226]}, "(0, 0, ζ)": {"ζ = 0": [0, 0, 0, 36, 36, 48, 70, 70, 74, 137, 137, 147, 157, 170, 184, 197, 197, 206, 216, 216, 220, 225, 225, 239], "ζ = 1/4*": [11, 11, 26, 37, 37, 47, 68, 68, 72, 138, 138, 143, 157, 171, 182, 198, 198, 209, 216, 216, 220, 225, 225, 238], "ζ = 1/2*": [21, 21, 40, 40, 42, 52, 62, 62, 69, 133, 139, 139, 158, 173, 180, 200, 200, 215, 215, 215, 218, 225, 225, 236], "ζ = 3/4*": [28, 28, 40, 44, 44, 56, 56, 65, 73, 119, 139, 139, 160, 175, 178, 202, 202, 215, 215, 216, 222, 226, 226, 233], "ζ = 1": [31, 31, 39, 48, 48, 51, 51, 63, 85, 110, 139, 139, 160, 176, 177, 203, 203, 215, 215, 215, 226, 226, 226, 230]}}, "density_of_states": {"bin_width_cm-1": 20, "percent_of_modes": [0, 11, 15, 8, 1, 4, 10, 5, 8, 0, 23, 14, 0]}, "mean_frequency_cm-1": 138, "mean_frequency_by_element_cm-1": {"Ag": 75, "Mn": 161, "In": 124, "Se": 146}, "debye_temperature_of_the_mean_frequency_K": 265, "widest_gap_cm-1": 13, "branch_groups": [{"branches": 12, "range_cm-1": [0, 147], "kinetic_energy_percent": {"Se": 43, "Ag": 22, "Mn": 20, "In": 15}}, {"branches": 3, "range_cm-1": [155, 184], "kinetic_energy_percent": {"Se": 85, "Ag": 10}}, {"branches": 9, "range_cm-1": [197, 245], "kinetic_energy_percent": {"Se": 48, "Mn": 39, "In": 13}}], "zero_point_energy_meV_per_atom": 25.7, "vibrational_free_energy_meV_per_atom": {"50 K": 24, "100 K": 18, "200 K": -8, "298 K": -45, "600 K": -203, "1000 K": -471}, "vibrational_entropy_J_per_K_mol_atoms": {"50 K": 7.8, "100 K": 17.4, "200 K": 31.5, "298 K": 40.8, "600 K": 57.8, "1000 K": 70.5}, "isochoric_heat_capacity_J_per_K_mol_atoms": {"50 K": 10.1, "100 K": 17.6, "200 K": 22.6, "298 K": 23.8, "600 K": 24.7, "1000 K": 24.8}, "isochoric_specific_heat_at_298_K_J_per_g_K": 0.294, "mean_on_site_force_constant_N_per_m": {"Ag": 51, "Mn": 102, "In": 141, "Se": 121}, "rms_displacement_along_one_axis_at_298_K_Å": {"Ag": 0.188, "Mn": 0.14, "In": 0.132, "Se": 0.133}, "rms_displacement_along_one_axis_at_0_K_Å": {"Ag": 0.056, "Mn": 0.053, "In": 0.044, "Se": 0.047}, "rms_displacement_by_axis_at_298_K_Å": {"Ag": {"c": 0.192, "perpendicular to c": 0.187}, "Mn": {"c": 0.14, "perpendicular to c": 0.14}, "In": {"c": 0.127, "perpendicular to c": 0.134}, "Se": {"c": 0.135, "perpendicular to c": 0.132}}}, "structure": {"cell": {"a": 5.967, "c": 11.672}, "sites": [["Ag", "2a", 0, 0, 0], ["Mn", "4d", 0, 0.5, 0.25], ["In", "2b", 0, 0, 0.5], ["Se", "8i", 0.2469, 0.2469, 0.368]], "relaxed_in": "r²SCAN+rVV10", "starting_structure": "a guess, made by putting other elements into another crystal's structure, and relaxing or resizing it with learned potentials"}, "ground_state": {"method": "r²SCAN+rVV10", "program": "dft", "energy_above_hull_meV_per_atom": 13, "magnetic_order": "antiferromagnetic"}, "notes_on_the_results": {"notes": ["The zone's boundary is listed only where a wave doubles the cell. The softest mode there has 50% of its kinetic energy on Ag, 32% on Se and 17% on In, and moves the atoms mostly perpendicular to c. Ag moves furthest.", "The forces are those of its calculated antiferromagnetic order at 0 K."]}, "run_times": {"this_property": ["r²SCAN+rVV10 single point (8 atoms, 128 k-points, spin-polarised): 28 s on 4 vCPUs (AMD EPYC).", "r²SCAN+rVV10 single point, 34 runs (spin-polarised): from 17 s (8 atoms, 128 k-points) to 79 s (16 atoms, 64 k-points) on 16 vCPUs, summing to 20 min.", "PBEsol+U single point, 2 runs (8 atoms, spin-polarised): 11 s (75 k-points) and 21 s (200 k-points) on 4 vCPUs (AMD EPYC).", "PBEsol+U relaxation (8 atoms, 75 k-points, spin-polarised, 5 steps): 18 s on 4 vCPUs (AMD EPYC).", "PBEsol+U single point with band energies, 2 runs (8 atoms, 200 k-points, spin-polarised): 21 s (bands at 3 k-points) and 39 s (bands at 62 k-points) on 4 vCPUs (AMD EPYC).", "PBEsol+U DFPT permittivity and Born charges with their ground state (8 atoms, 147 k-points, 245-point k-mesh for the density and further k-points of its own for the field's response, spin-polarised): 2.1 min on 16 vCPUs (AMD EPYC).", "phonopy, phonon spectrum and thermal properties from given force constants (8 atoms): 3 s on 4 vCPUs (AMD EPYC).", "phonopy, phonon density of states from given force constants (8 atoms): 2 s on 4 vCPUs (AMD EPYC).", "phonopy, phonon dispersion from given force constants (8 atoms): 2 s on 4 vCPUs (AMD EPYC).", "Together these used 6.1 vCPU-hours."]}}